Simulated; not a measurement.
{"formula": "Y3Rh8Cu", "space_group": "R3m", "property": "optical response and colour of a metal", "method": {"name": "r²SCAN", "program": "dft", "known_error": "In our tests on 21 metals, its reflectance near 633 nm missed the measured one by 4 percentage points in the median, but by 19 to 28 in copper, TiN and AuAl₂, and in an earlier test by 38 in VN."}, "notes": ["The spectrum is that of independent particles, without local fields or spin–orbit coupling. The free electrons' damping isn't calculated, but taken as 0.1 eV. The transitions between bands are smeared by 0.1 eV, and their lifetimes, which would smooth peaks and dips, are left out.", "A reflectance is a flat surface's at normal incidence, and the colour is that of its mirror reflection in daylight. They and ε are means over polarisations. The film is free-standing and has that mean ε, and the sunlight is AM1.5G. The sphere is far smaller than the wavelength, and a value for a range is a mean over photon energy.", "The lowest plasmon is taken as the first energy at which ε₁ rises through zero with an ε₂ under 2, or under 5 if that zero is sharp. The strongest peak of energy loss can lie far higher. Over 8 eV ε₁ often grazes zero, so the plasmon can be many eV wide, and another zero could have counted. Its energy hasn't been tested against measurement."], "values": {"unscreened_plasma_energy_of_free_electrons_eV": 4.07, "least_unscreened_plasma_energy_over_polarisations_eV": 3.8, "polarisation_of_plasmon_and_onset": "none, as they are those of the mean ε", "lowest_plasmon_eV": 10.06, "interband_onset_eV": null, "reflectance_percent": {"450 nm": 59, "550 nm": 67, "633 nm": 67, "650 nm": 67}, "permittivity_at_633_nm": {"ε1": -11, "ε2": 29}, "interband_ε2": {"0.5 eV": 72, "0.75 eV": 67, "1 eV": 65, "1.25 eV": 51, "1.5 eV": 40, "2 eV": 28, "3 eV": 13, "5 eV": 7.4}, "plasmonic_quality_−ε1/ε2_at_633_nm": 0.4, "colour_CIELAB": {"L*": 85, "a*": -1, "b*": 7, "C*": 7}, "sunlight_absorbed_by_an_opaque_piece_percent": 32, "daylight_through_a_10_nm_film_percent": 18, "width_of_hyperbolic_range_eV": 0.0, "absorption_of_a_small_sphere_in_water_um2_per_um3": {"400 to 700 nm": 15, "700 to 1350 nm": 3.2}, "mean_interband_ε2_from_800_to_2500_nm": 59}, "structure": {"cell": {"a": 5.246, "c": 25.623}, "sites": [["Y", "3a", 0, 0, 0], ["Y", "3a", 0, 0, 0.1302], ["Y", "3a", 0, 0, 0.5168], ["Rh", "3a", 0, 0, 0.3176], ["Rh", "3a", 0, 0, 0.8179], ["Rh", "9b", 0.1669, 0.8331, 0.4006], ["Rh", "9b", 0.167, 0.833, 0.9022], ["Cu", "3a", 0, 0, 0.6434]], "relaxed_in": "r²SCAN", "starting_structure": "a calculated one from the Alexandria database"}, "ground_state": {"method": "r²SCAN", "program": "dft", "energy_above_hull_meV_per_atom": 58, "magnetic_order": "none"}, "notes_on_the_results": {"notes": ["The free electrons' plasma energy is 4.07 eV (4.2 across c and 3.8 along c). With the transitions between bands, the lowest plasmon lies at 10.06 eV, where the mean ε₁ rises through zero and ε₂, with the free electrons' part, is 1.1.", "The mean ε₂ of the transitions between bands is already over 1 at 0.3 eV, the lowest energy that is looked at, so no onset is given. A clear window, in which it stays under 1 just above the plasmon, is looked for only where the plasmon lies under 5 eV.", "The absorption of a small sphere of it in water has no strong, clear peak between 0.5 and 5 eV, but rises to 71 μm² per μm³ by 5 eV. The sphere's plasmon needs ε₁ near −3.5 and a small ε₂."]}, "run_times": {"this_property": ["r²SCAN single point with independent-particle optics (12 atoms, 338 k-points, 169-point k-mesh for the optics, 212 bands, k·p interpolation between the k-points): 4.3 min on 4 vCPUs (Intel Xeon)."]}}